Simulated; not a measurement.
{"material": "ScOs2", "space_group": "P6_3/mmc (194)", "method": "Plane-wave PAW DFT in our DFT code, on a perfect, fully ordered crystal, which may really be disordered, or stable only at another pressure or temperature. The main method, r²SCAN, relaxed it at 0 K within its space group, and searched its primitive cell for a lower electronic or magnetic state. Its Fermi surface is in r²SCAN, PBEsol, LAK (the meta-GGA of Lebeda, Aschebrock and Kümmel), HSE06 and r²SCAN with spin–orbit coupling, all from that structure and any moments, with no further search. Spin–orbit coupling is left out unless it's named. The interpolated bands were cut into sheets at a row of energies, for a thermal mean at 295 K, and Chambers's formula was summed over the electrons' semiclassical orbits on them, without magnetic breakdown. Except in any section on phonons, the scattering isn't calculated. Every state is assumed to have either the same mean free path λ or the same relaxation time, whose size then cancels from the weak-field Hall coefficient. In r²SCAN, PBEsol, LAK, HSE06 and r²SCAN with spin–orbit coupling the sheets are the program's coarser ones, since the run with the usual ones failed. The Hall tensors for assumed scattering in r²SCAN, PBEsol, LAK, HSE06 and r²SCAN with spin–orbit coupling, at 295 K, and any bands' parts of them, come instead from further runs, in which our own code summed the weak-field limit of Chambers's formula over the sheets' triangles, with no orbits. Those sheets were cut at the usual accuracy.", "definitions": "The Hall tensor R is that of E = (R B) × J, and is negative for electrons. Its mean is a third of its trace. The Hall density is 1/|eR|, from that mean, and counts the carriers only for a single round pocket. ρλ is the resistivity times an equal path, and its mean is that of the mean conductivity. The Hall mobility is the size of the mean R over the mean resistivity, so in an anisotropic metal it mixes directions. It's left out where the anisotropy is extreme, or puts it above the mobility for every choice of axes. The ballistic conductance is per area of the named plane. x lies along a, y in the plane of a and b, and z at right angles to both.", "tests": "Our tests, as shares of a Hall tensor's largest component (or of 0.5e-10 m³/C, if that is more), for assumed scattering: in the main method, finer meshes and sheets moved about 4,000 metals' tensors at 0 K by a median 0.3%, about one in 100 by over 10%, and the worst by 56%. Our own sum over the triangles stands in for the orbits where the usual sheets failed, where ρλ differs over tenfold between directions, or where the tensors at 0 and 295 K lie very far apart. In PBEsol, VASP with BoltzTraP2 repeated 131 cells of up to 8 atoms within a median 2.5% for equal paths and 5% for equal times, though a tenth were over about 20% off, and the worst 73%. The finer settings moved the mean transverse magnetoresistance at 100 T nm by a median 0.3% of itself and up to 20%, where it's over 0.001%. HSE06's k-mesh is twice as coarse as the others', and neither it nor the phonons' meshes were tested.", "lab_check": "Our Hall coefficients missed their lab check, which was fixed beforehand for equal paths. In 15 nonmagnetic compounds at room temperature, two of them silicides and none an aluminide, the main method's differed from the measured ones by a median 59%, with one sign wrong, and 5 of 14 elements' signs were wrong too. For equal times the compounds' differed by 57%, with no sign wrong. With the phonons' own scattering they differed by 39%, with no sign wrong, in the 14 that gave a value. Most of the measurements are of films or were read off figures, and three doubtful ones were left out. Other studies of three of our worst misses, which we looked for only afterwards, differ from those used by up to tenfold and lie nearer to ours, so these figures may overstate our errors up to twofold.", "series": ["Crystals in P6_3/mmc with 2+6 Os and 4 X in the primitive cell: Hall coefficients", "Crystals in P6_3/mmc with 4 Sc and 2+6 X in the primitive cell: Hall coefficients"], "doubts": ["Some of these results are doubtful; see the notes after them."], "with_the_phonons'_scattering": "Its phonons weren't calculated, so its stability is unchecked too.", "Hall_coefficient_at_295_K_for_assumed_scattering_1e-10_m3_C": {"r²SCAN": {"equal_mean_free_paths": {"field along a": 1.3, "field along c": 0.747, "mean": 1.12}, "equal_relaxation_times": {"field along a": 0.915, "field along c": -1.31, "mean": 0.172}}, "PBEsol": {"equal_mean_free_paths": {"field along a": 1.32, "field along c": 1.14, "mean": 1.26}, "equal_relaxation_times": {"field along a": 0.89, "field along c": -1.88, "mean": -0.035}}, "LAK": {"equal_mean_free_paths": {"field along a": 1.06, "field along c": 2.71, "mean": 1.61}, "equal_relaxation_times": {"field along a": 0.562, "field along c": 0.277, "mean": 0.467}}, "HSE06": {"equal_mean_free_paths": {"field along a": 1.05, "field along c": -1.26, "mean": 0.281}, "equal_relaxation_times": {"field along a": 0.32, "field along c": 1.0, "mean": 0.548}}, "r²SCAN with spin–orbit coupling": {"equal_mean_free_paths": {"field along a": 0.294, "field along c": -0.543, "mean": 0.015}, "equal_relaxation_times": {"field along a": 0.227, "field along c": -2.62, "mean": -0.723}}}, "its_mean_for_equal_paths": {"sign": "It's within 0.05e-10 m³/C of zero in at least one method, so its sign is unsure.", "range_across_methods_1e-10_m3_C": 1.59, "as_percent_of_their_mean_size": 190.0}, "from_that_mean": {"r²SCAN": {"sign": "as of holes", "Hall_density_1e22_per_cm3": 5.59, "Hall_density_per_atom": 0.924, "Hall_mobility_for_each_nm_of_path_cm2_V_s": 1.04}, "PBEsol": {"sign": "as of holes", "Hall_density_1e22_per_cm3": 4.94, "Hall_density_per_atom": 0.816, "Hall_mobility_for_each_nm_of_path_cm2_V_s": 1.21}, "LAK": {"sign": "as of holes", "Hall_density_1e22_per_cm3": 3.88, "Hall_density_per_atom": 0.641, "Hall_mobility_for_each_nm_of_path_cm2_V_s": 1.47}, "HSE06": {"sign": "as of holes", "Hall_density_1e22_per_cm3": 22.2, "Hall_density_per_atom": 3.66, "Hall_mobility_for_each_nm_of_path_cm2_V_s": 0.242}}, "by_band_in_r²SCAN_for_equal_paths": {"about": "The bands near the Fermi level, upwards in energy, but for those with next to no part. Two that a screw axis sticks together on a face of the zone count as one.", "bands": [{"percent_of_the_conductivity": 0.5, "part_of_the_mean_Hall_coefficient_1e-10_m3_C": 0.28}, {"percent_of_the_conductivity": 2.0, "part_of_the_mean_Hall_coefficient_1e-10_m3_C": 0.733}, {"percent_of_the_conductivity": 45.0, "part_of_the_mean_Hall_coefficient_1e-10_m3_C": 1.23}, {"percent_of_the_conductivity": 52.5, "part_of_the_mean_Hall_coefficient_1e-10_m3_C": -1.12}]}, "magnetoresistance": {"about": "The rise of the resistivity in a field, in % and to no finer than 0.001, for equal paths. It depends only on the field times the path. A mean is over fields and currents along x, y and z. These values have no lab check.", "transverse_mean": {"r²SCAN": {"100 T nm": 1.6, "1000 T nm": 44.0}, "PBEsol": {"100 T nm": 1.8, "1000 T nm": 46.0}, "LAK": {"100 T nm": 1.5, "1000 T nm": 43.0}, "HSE06": {"100 T nm": 1.4, "1000 T nm": 39.0}, "r²SCAN with spin–orbit coupling": {"100 T nm": 1.6, "1000 T nm": 46.0}}, "longitudinal_mean": {"r²SCAN": {"100 T nm": 0.71, "1000 T nm": 16.0}, "PBEsol": {"100 T nm": 0.79, "1000 T nm": 17.0}, "LAK": {"100 T nm": 0.61, "1000 T nm": 14.0}, "HSE06": {"100 T nm": 0.62, "1000 T nm": 14.0}, "r²SCAN with spin–orbit coupling": {"100 T nm": 0.66, "1000 T nm": 16.0}}, "in_r²SCAN_at_100_T_nm": {"field along x": {"current along x": 0.98, "current along y": 2.2, "current along z": 1.1}, "field along y": {"current along x": 2.2, "current along y": 1.0, "current along z": 1.1}, "field along z": {"current along x": 1.6, "current along y": 1.6, "current along z": 0.16}}}, "Fermi_surface": {"r²SCAN": {"rho_lambda_1e-16_ohm_m2": {"along a": 17.5, "along c": 6.07, "mean": 10.7}, "mean_speed_1e5_m_s": 3.69, "ballistic_conductance_1e15_S_m2": {"(0001)": 0.954, "(10-10)": 0.474, "(11-20)": 0.482, "(10-11)": 0.671}}, "PBEsol": {"rho_lambda_1e-16_ohm_m2": {"along a": 16.8, "along c": 5.98, "mean": 10.5}, "mean_speed_1e5_m_s": 3.51, "ballistic_conductance_1e15_S_m2": {"(0001)": 0.97, "(10-10)": 0.492, "(11-20)": 0.499, "(10-11)": 0.69}}, "LAK": {"rho_lambda_1e-16_ohm_m2": {"along a": 17.6, "along c": 6.23, "mean": 10.9}, "mean_speed_1e5_m_s": 3.69, "ballistic_conductance_1e15_S_m2": {"(0001)": 0.93, "(10-10)": 0.466, "(11-20)": 0.475, "(10-11)": 0.66}}, "HSE06": {"rho_lambda_1e-16_ohm_m2": {"along a": 19.5, "along c": 6.43, "mean": 11.6}, "mean_speed_1e5_m_s": 4.02, "ballistic_conductance_1e15_S_m2": {"(0001)": 0.898, "(10-10)": 0.431, "(11-20)": 0.442, "(10-11)": 0.616}}, "r²SCAN with spin–orbit coupling": {"rho_lambda_1e-16_ohm_m2": {"along a": 19.4, "along c": 7.09, "mean": 12.3}, "mean_speed_1e5_m_s": 2.98, "ballistic_conductance_1e15_S_m2": {"(0001)": 0.808, "(10-10)": 0.419, "(11-20)": 0.424, "(10-11)": 0.588}}}, "at_0_K": {"Hall_coefficient_1e-10_m3_C": {"r²SCAN": {"equal_mean_free_paths": {"field along a": 1.49, "field along c": -1.27, "mean": 0.567}, "equal_relaxation_times": {"field along a": 0.813, "field along c": -2.05, "mean": -0.14}}}, "largest_change_of_a_component_with_finer_meshes_and_sheets_in_r²SCAN": {"equal_mean_free_paths": {"1e-10_m3_C": 0.008, "percent_of_the_largest_component": 0.5}, "equal_relaxation_times": {"1e-10_m3_C": 0.01, "percent_of_the_largest_component": 0.5}}}, "copper_calculated_likewise": {"Hall_coefficient_at_295_K_1e-10_m3_C": {"with_the_phonons'_scattering": {"r²SCAN": -0.399, "PBEsol": -0.389, "RPBE": -0.477}, "equal_mean_free_paths": {"r²SCAN": -0.357, "PBEsol": -0.358, "LAK": -0.35, "HSE06": -0.375}, "equal_relaxation_times": {"r²SCAN": -0.452, "PBEsol": -0.453, "LAK": -0.444, "HSE06": -0.472}}, "transverse_magnetoresistance_at_100_T_nm_percent": {"r²SCAN": 0.027, "PBEsol": 0.027, "LAK": 0.027, "HSE06": 0.028}}, "structure_in_r²SCAN": {"conventional_cell": {"lengths_A": [5.1806, 5.1806, 8.5263], "angles_deg": [90.0, 90.0, 120.0]}, "primitive_vectors_A": [[5.1806, 0.0, 0.0], [-2.5903, 4.4866, 0.0], [0.0, 0.0, 8.5263]], "fractional_sites": [["Sc", 0.3333, 0.6667, 0.0672], ["Sc", 0.6667, 0.3333, 0.5672], ["Sc", 0.6667, 0.3333, 0.9328], ["Sc", 0.3333, 0.6667, 0.4328], ["Os", 0.0, 0.0, 0.0], ["Os", 0.0, 0.0, 0.5], ["Os", 0.8267, 0.6533, 0.25], ["Os", 0.3467, 0.1733, 0.25], ["Os", 0.8267, 0.1733, 0.25], ["Os", 0.1733, 0.3467, 0.75], ["Os", 0.6533, 0.8267, 0.75], ["Os", 0.1733, 0.8267, 0.75]]}, "notes_on_the_results": {"doubts": ["In HSE06 the program warned of a possible lower state, with a gap or unpaired spins, though true metals can get that warning too. None was searched for.", "For a field along at least one axis, the Hall coefficient's sign depends on the scattering.", "In r²SCAN its ρλ differs 2.9-fold between directions, so a polycrystal's Hall coefficient can lie far from this mean.", "In r²SCAN with spin–orbit coupling the Hall tensor's terms change sharply with energy, which our row of energies may not resolve, so at 295 K it may be 10% off or more."]}, "run_times": ["r²SCAN relaxation of the crystal, with a search for lower electronic states, in our DFT code (12 atoms): 142 s on 32 vCPUs (AMD EPYC 9755).", "r²SCAN Fermi sheets at 295 K, with their orbits in a magnetic field, in our DFT code, in which at least one calculation stopped for want of memory: 97 s on 16 vCPUs (Intel Xeon).", "r²SCAN Fermi sheets at 295 K, with their orbits in a magnetic field, in our DFT code (12 atoms): 160 s on 16 vCPUs (Intel Xeon).", "r²SCAN Fermi sheets at 0 K, with their orbits in a magnetic field, in our DFT code, 2 runs (12 atoms): 42 to 84 s each on 16 vCPUs (Intel Xeon).", "PBEsol Fermi sheets at 295 K, with their orbits in a magnetic field, in our DFT code, in which at least one calculation stopped for want of memory: 161 s on 16 vCPUs (Intel Xeon).", "PBEsol Fermi sheets at 295 K, with their orbits in a magnetic field, in our DFT code (12 atoms): 136 s on 16 vCPUs (AMD EPYC 9755).", "LAK Fermi sheets at 295 K, with their orbits in a magnetic field, in our DFT code, in which at least one calculation stopped for want of memory: 56 s on 16 vCPUs (AMD EPYC).", "LAK Fermi sheets at 295 K, with their orbits in a magnetic field, in our DFT code (12 atoms): 39 s on 16 vCPUs (AMD EPYC).", "HSE06 Fermi sheets at 295 K, with their orbits in a magnetic field, in our DFT code, in which at least one calculation stopped for want of memory: 281 s on 16 vCPUs (Intel Xeon).", "HSE06 Fermi sheets at 295 K, with their orbits in a magnetic field, in our DFT code (12 atoms): 61 s on 16 vCPUs (Intel Xeon).", "r²SCAN with spin–orbit coupling Fermi sheets at 295 K, with their orbits in a magnetic field, in our DFT code, in which at least one calculation stopped for want of memory: 132 s on 16 vCPUs (AMD EPYC).", "r²SCAN with spin–orbit coupling Fermi sheets at 295 K, with their orbits in a magnetic field, in our DFT code (12 atoms): 118 s on 16 vCPUs (AMD EPYC 9755).", "r²SCAN Fermi sheets at 295 K, for the sum over their triangles, in our DFT code (12 atoms): 822 s on 16 vCPUs (Intel Xeon).", "PBEsol Fermi sheets at 295 K, for the sum over their triangles, in our DFT code (12 atoms): 808 s on 16 vCPUs (Intel Xeon).", "LAK Fermi sheets at 295 K, for the sum over their triangles, in our DFT code (12 atoms): 287 s on 16 vCPUs (AMD EPYC).", "HSE06 Fermi sheets at 295 K, for the sum over their triangles, in our DFT code (12 atoms): 1,288 s on 16 vCPUs (Intel Xeon).", "r²SCAN with spin–orbit coupling Fermi sheets at 295 K, for the sum over their triangles, in our DFT code (12 atoms): 722 s on 16 vCPUs (Intel Xeon 6975P-C)."]}